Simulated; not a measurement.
{"formula": "BiTa3O9", "space_group": "P2_1/m", "property": "spin–orbit splittings at the band edges", "method": {"name": "r²SCAN with spin–orbit coupling", "program": "dft", "known_error": "In our tests on 11 semiconductors with no atom heavier than tellurium, r²SCAN's split-off energies were typically 5% under the measured ones (in Carrier and Wei, arXiv:cond-mat/0403409), while its gaps are usually too narrow, and its spin splittings have had only one test against measurement (Sakano et al., arXiv:1205.3005)."}, "notes": ["The bands, and so the gap, were made self-consistent with spin–orbit coupling, with no atom moved.", "The crystal has an inversion, which with time reversal keeps every level twofold, so no band's spins are split.", "Coordinates of k are in the reciprocal axes of the conventional cell.", "The remaining notes are on the crystal's structure and ground state.", "With spin–orbit coupling a gap in r²SCAN is usually too narrow, so it needn't be nearer the real one than the gap without."], "structure": {"cell": {"a": 5.393, "b": 7.545, "c": 8.25, "beta": 92.55}, "sites": [["Bi", "2e", 0.0409, 0.25, 0.438], ["Ta", "2a", 0, 0, 0], ["Ta", "4f", 0.4729, 0.0062, 0.6995], ["O", "2e", 0.087, 0.25, 0.9838], ["O", "2e", 0.3518, 0.25, 0.6601], ["O", "2e", 0.435, 0.25, 0.3122], ["O", "4f", 0.1573, 0.5563, 0.789], ["O", "4f", 0.2664, 0.537, 0.4681], ["O", "4f", 0.3176, 0.55, 0.1228]], "relaxed_in": "r²SCAN", "starting_structure": "a calculated one from the Alexandria database"}, "values": {"r²SCAN_gap_without_the_coupling_eV": 3.42, "r²SCAN_gap_with_the_coupling_eV": 3.22, "valence_top_at": "zone-boundary point k = (0.5, 0, 0)", "conduction_bottom_at": "zone-boundary point k = (0.5, 0, 0)", "valence_spin_splitting_meV": 0, "valence_spin_splitting_coefficient_α_eV_Å": 0, "conduction_spin_splitting_meV": 0, "conduction_spin_splitting_coefficient_α_eV_Å": 0}, "ground_state": {"method": "r²SCAN", "program": "dft", "energy_above_hull_meV_per_atom": 11, "magnetic_order": "none"}, "notes_on_the_results": {"notes": ["Without the coupling, neither edge is a threefold level that lies clear of the other bands, so no split-off energy is given.", "The remaining notes are on the crystal's structure and ground state.", "Without spin–orbit coupling, a wide gap in r²SCAN of an oxide of Bi is typically within about 10% of the measured edge of absorption."]}, "run_times": {"this_property": ["r²SCAN+SOC single point with band energies (26 atoms, 24 k-points, with a search for the band edges over many further k-points): 21 s on 16 vCPUs (AMD EPYC)."]}}